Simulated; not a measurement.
{"formula": "La2Rh4As3P", "space_group": "P-4m2", "property": "relaxed structure and formation energy", "method": {"name": "r²SCAN", "program": "dft", "known_error": "On compounds other than oxides and halides in our tests, it missed measured formation enthalpies by 0.06 eV per atom and volumes by 1.6% on average. Its competing phases and elements may have used any of our builds. Put on one zero, their energies agreed within 0.13 meV per atom in nine of ten, but about one magnetic run in fifty ended in another state."}, "notes": ["A learned potential took the relaxation's first steps, and DFT finished it. No distortion of lower symmetry was looked for, except any that an order of spins or orbitals brings, so the crystal may be unstable against one.", "The hull is built from a list of measured and predicted phases of these elements, in the same method. Most of those were relaxed by a learned potential and then loosely by DFT, which in a few left the potential's cell as it was.", "In our tests the cohesive energies of 22 transition metals missed by 0.4 eV per atom on average, and a compound carries its elements' errors in proportion.", "The states at the Fermi level are averaged over about 0.1 eV.", "A label such as Rh1 counts that element's sites, in the structure's order.", "Our list of phases has no other structure of this formula, so none was compared."], "caution": "Some of these results are doubtful; see the notes after them.", "structure": {"cell": {"a": 4.318, "c": 9.783}, "sites": [["La", "2g", 0, 0.5, 0.2594], ["Rh", "1a", 0, 0, 0], ["Rh", "1b", 0.5, 0.5, 0], ["Rh", "2g", 0, 0.5, 0.6074], ["As", "1c", 0.5, 0.5, 0.5], ["As", "2g", 0, 0.5, 0.8634], ["P", "1d", 0, 0, 0.5]], "relaxed_in": "r²SCAN", "before_relaxation": {"source": "a calculated one from the Alexandria database", "space_group": "P-4m2", "cell": {"a": 4.321, "c": 9.889}, "sites": [["La", "2g", 0, 0.5, 0.2589], ["Rh", "1a", 0, 0, 0], ["Rh", "1b", 0.5, 0.5, 0], ["Rh", "2g", 0, 0.5, 0.6096], ["As", "1c", 0.5, 0.5, 0.5], ["As", "2g", 0, 0.5, 0.8612], ["P", "1d", 0, 0, 0.5]]}}, "values": {"formation_energy_eV_per_atom": -1.111, "energy_above_hull_meV_per_atom": 43, "cohesive_energy_eV_per_atom": 5.27, "band_gap_eV": 0.0, "states_at_fermi_level_per_eV_per_atom": 0.54, "unenhanced_sommerfeld_coefficient_mJ_per_K2_per_mol_of_atoms": 1.28, "density_g_per_cm3": 8.6, "volume_Å3_per_atom": 18.24, "magnetic_order": "antiferromagnetic", "kind_of_order_is_decided_in_this_method": false, "net_moment_μB_per_formula_unit": 0.0, "dimensions_of_bonding": 3, "is_polar": false, "nearest_neighbours_Å": {"Rh–As": 2.4, "Rh–P": 2.4, "La–As": 3.19}, "neighbours": {"La": "6 As (2 at 3.19 and 4 at 3.28 Å), 2 P at 3.19 Å and 9 Rh (4 at 3.32, 4 at 3.33 and 1 at 3.41 Å) [1 more As at 3.87 Å]", "Rh1 and Rh2": "4 As at 2.54 Å, 4 Rh at 3.05 Å and 4 La at 3.33 Å [RhAs₄ tetrahedron, angles 106 to 116°]", "Rh3": "3 As (2 at 2.40 and 1 at 2.50 Å), 2 P at 2.40 Å and 5 La (4 at 3.32 and 1 at 3.41 Å) [distorted RhAs₃P₂ square pyramid]", "As1": "4 Rh at 2.40 Å and 4 La at 3.19 Å", "As2": "5 Rh (1 at 2.50 and 4 at 2.54 Å) and 4 La at 3.28 Å", "P": "4 Rh at 2.40 Å and 4 La at 3.19 Å"}, "lowest_mixture_of_other_formulas": [{"formula": "LaRh2As2", "space_group": "P4/nmm", "share_of_atoms": 0.5, "formation_energy_eV_per_atom": -1.066, "structure_is_from": "the Materials Project"}, {"formula": "Rh2P", "space_group": "Fm-3m", "share_of_atoms": 0.3, "formation_energy_eV_per_atom": -0.844, "structure_is_from": "the Materials Project"}, {"formula": "LaAs", "space_group": "Fm-3m", "share_of_atoms": 0.2, "formation_energy_eV_per_atom": -1.838, "structure_is_from": "the Materials Project"}], "energy_above_that_mixture_meV_per_atom": 43}, "notes_on_the_results": {"notes": ["Through its 6 As and 2 P, La shares faces with 4 La and 5 Rh, edges with 4 La and 4 Rh, and corners with 4 La and 12 Rh. Through their 4 As, Rh1 and Rh2 each share edges with 4 La and 4 Rh, and corners with 8 La and 8 Rh (Rh–As–Rh 116 to 122°). Through its 3 As and 2 P, Rh3 shares faces with 5 La, edges with 4 Rh, and corners with 4 La and 8 Rh (Rh–As/P–Rh 122 to 128°).", "The formation energy is relative to double hcp La, fcc Rh, black As (not its usual form) and black P (measured enthalpies usually start from red P or else from white P, which lies higher).", "The magnetic order is undecided, since the lowest states are too close to rank with confidence. DFT often gives a metal weak moments that the real one lacks, so this one's may not be real."]}, "run_times": {"relaxation_and_ground_state": ["The learned potential PET-MAD, first guess at the structure, which DFT may not use (10 atoms): 10 s on 4 vCPUs (Intel Xeon).", "r²SCAN single point, 5 runs (10 atoms): from 10 s (256 k-points, light settings) to 27 s (256 k-points, spin-polarised, light settings) on 4 vCPUs (AMD EPYC), summing to 97 s.", "r²SCAN single point, 10 runs (spin-polarised): from 19 s (10 atoms, 486 k-points) to 1.8 min (20 atoms, 128 k-points, light settings) on 16 vCPUs (AMD EPYC), summing to 7.3 min.", "r²SCAN relaxation, 7 runs: from 8 s (10 atoms, 216 k-points, 5 steps) to 1.9 min (20 atoms, 256 k-points, spin-polarised, 3 steps) on 16 vCPUs (AMD EPYC), summing to 6.5 min.", "r²SCAN single point with band energies (20 atoms, 256 k-points, bands at 77 k-points, spin-polarised): 1.8 min on 16 vCPUs (AMD EPYC).", "Together these used 4.3 vCPU-hours."]}}